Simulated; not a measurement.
{"formula": "BiInSe2", "space_group": "R3m", "property": "surface energy and band edges", "of": {"face": "(0 1 -1 5)", "terminations": ["half a plane of In, with Se at 0.17 Å beneath it as cut", "half a plane of In, with BiSe at 2.49 Å beneath it as cut"]}, "method": {"name": "r²SCAN+rVV10 on a slab", "program": "dft"}, "notes": ["The cut leaves half of one plane on each side, and a face that ends in a whole plane can have very different values.", "The cut breaks 9.8 In–Se (3.03 to 3.47 Å) and 4.9 Bi–Se (2.89 to 3.03 Å) bonds per nm², for the two new faces together.", "The slab's two sides differ, so its energy and stress are their means, and any pair of numbers is in the order of the terminations.", "The slab is bare and stoichiometric. A learned potential (PET-OMat) chose its cut.", "The values leave out spin–orbit coupling.", "The remaining notes are on the crystal's structure and ground state.", "The ground state's two gaps alone don't show whether spin–orbit coupling has inverted the bands.", "Without spin–orbit coupling, the gap in r²SCAN+rVV10 of a compound of Pb, Bi or Po can be far wider than the real one, as it is in PbTe and Bi₂Te₃.", "With spin–orbit coupling a gap in r²SCAN+rVV10 is usually too narrow, unless the bands are inverted, so it needn't be nearer the real one than the gap without."], "caution": "Some of these results are doubtful; see the notes after them.", "structure": {"cell": {"a": 4.157, "c": 23.44}, "sites": [["Bi", "3a", 0, 0, 0], ["In", "3a", 0, 0, 0.1759], ["Se", "3a", 0, 0, 0.4023], ["Se", "3a", 0, 0, 0.5879]], "relaxed_in": "r²SCAN+rVV10", "starting_structure": "a calculated one from the Alexandria database", "slab": {"atoms": 64, "thickness_A": 22.8, "surface_cell": {"a": 4.16, "b": 19.7, "gamma": 90.0}}}, "values": {"mean_surface_energy_J_per_m2": null, "ionisation_energy_eV": null, "electron_affinity_eV": null}, "ground_state": {"method": "r²SCAN+rVV10", "program": "dft", "energy_above_hull_meV_per_atom": 115, "magnetic_order": "none"}, "notes_on_the_results": {"notes": ["As cut, the slab seems to have an electric field inside, from a polar cut or from charge that passes between its sides, and it wasn't relaxed. Another termination of this face needn't have one. Such a field tilts a slab's levels, and makes its energy depend on its thickness. So its figures are unreliable, and none is given as a value.", "The remaining notes are on the crystal's structure and ground state.", "Another structure of this formula, one built by analogy with a form of TlBiSe₂, in space group R-3m, lies 26 meV per atom below the crystal."], "on_the_method": {"known_error": "None applies, since it gives no value."}}, "run_times": {"this_property": ["The learned potential PET-OMat, first guess at the structure, which DFT may not use (4 atoms): 7 s on 4 vCPUs (AMD EPYC).", "The learned potential PET-OMat, screening and relaxations of candidate slabs, 5 runs (at most 128 atoms): from 32 s (1 face) to 1.8 min (13 faces) on 16 vCPUs, summing to 4.7 min.", "r²SCAN+rVV10 single point, 26 runs: from 26 s (12 atoms, 169 k-points, cell with vacuum) to 8.1 min (64 atoms, 39 k-points, cell with vacuum) on 16 vCPUs, summing to 54 min.", "r²SCAN+rVV10 single point, 14 runs: from 6 s (4 atoms, 245 k-points) to 2.3 min (4 atoms, 1,729 k-points) on 4 vCPUs, summing to 7.8 min.", "r²SCAN+rVV10 relaxation in a fixed cell, 2 runs (12 k-points, cell with vacuum, 6 steps): 66 s (40 atoms) and 85 s (56 atoms) on 16 vCPUs (AMD EPYC).", "r²SCAN+rVV10 single point with band energies (56 atoms, 14 k-points, bands at 21 k-points, cell with vacuum): 5.6 min on 16 vCPUs (Intel Xeon).", "r²SCAN+rVV10 single point with band energies (4 atoms, 196 k-points, bands at 1 k-point): 4 s on 4 vCPUs (AMD EPYC).", "HSE06 single point with band energies (4 atoms, 196 k-points, bands at 7 k-points): 24 s on 16 vCPUs (AMD EPYC).", "HSE06 single point (40 atoms, 4 k-points, cell with vacuum): 4.5 min on 16 vCPUs (Intel Xeon).", "Together these used 20 vCPU-hours.", "These runs were for 10 cuts of its faces together."]}}